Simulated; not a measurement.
{"formula": "Sr2ScMg3Sn4", "space_group": "P-4m2", "property": "optical response and colour of a metal", "method": {"name": "r²SCAN", "program": "dft", "known_error": "In our tests on 21 metals, its reflectance near 633 nm missed the measured one by 4 percentage points in the median, but by 19 to 28 in copper, TiN and AuAl₂, and in an earlier test by 38 in VN."}, "notes": ["The spectrum is that of independent particles, without local fields or spin–orbit coupling. The free electrons' damping isn't calculated, but taken as 0.1 eV. The transitions between bands are smeared by 0.1 eV, and their lifetimes, which would smooth peaks and dips, are left out.", "A reflectance is a flat surface's at normal incidence, and the colour is that of its mirror reflection in daylight. They and ε are means over polarisations. The film is free-standing and has that mean ε, and the sunlight is AM1.5G. The sphere is far smaller than the wavelength, and a value for a range is a mean over photon energy.", "The lowest plasmon is taken as the first energy at which ε₁ rises through zero with an ε₂ under 2, or under 5 if that zero is sharp. The strongest peak of energy loss can lie far higher. Over 8 eV ε₁ often grazes zero, so the plasmon can be many eV wide, and another zero could have counted. Its energy hasn't been tested against measurement."], "structure": {"cell": {"a": 4.899, "c": 11.867}, "sites": [["Sr", "2g", 0, 0.5, 0.2699], ["Sc", "1a", 0, 0, 0], ["Mg", "1b", 0.5, 0.5, 0], ["Mg", "2g", 0, 0.5, 0.6288], ["Sn", "1c", 0.5, 0.5, 0.5], ["Sn", "1d", 0, 0, 0.5], ["Sn", "2g", 0, 0.5, 0.8637]], "relaxed_in": "r²SCAN", "starting_structure": "a calculated one from the Alexandria database"}, "values": {"unscreened_plasma_energy_of_free_electrons_eV": 4.31, "least_unscreened_plasma_energy_over_polarisations_eV": 0.89, "polarisation_of_plasmon_and_onset": "across c", "lowest_plasmon_eV": 11.8, "interband_onset_eV": null, "reflectance_percent": {"450 nm": 49, "550 nm": 47, "633 nm": 45, "650 nm": 45}, "permittivity_at_633_nm": {"ε1": 7.3, "ε2": 17}, "interband_ε2": {"0.5 eV": 17, "0.75 eV": 5.5, "1 eV": 4.2, "1.25 eV": 6.6, "1.5 eV": 12, "2 eV": 17, "3 eV": 14, "5 eV": 5.5}, "colour_CIELAB": {"L*": 74, "a*": -1, "b*": -2, "C*": 2}, "sunlight_absorbed_by_an_opaque_piece_percent": 49, "daylight_through_a_10_nm_film_percent": 26, "width_of_hyperbolic_range_eV": 0.83, "absorption_of_a_small_sphere_in_water_um2_per_um3": {"400 to 700 nm": 14, "700 to 1350 nm": 8.0}, "mean_interband_ε2_from_800_to_2500_nm": 7.3}, "ground_state": {"method": "r²SCAN", "program": "dft", "energy_above_hull_meV_per_atom": 63, "magnetic_order": "none"}, "notes_on_the_results": {"notes": ["The free electrons' plasma energy is 4.31 eV (5.2 across c and 0.9 along c). The plasmon is given for light polarised across c, where the crystal conducts best. That polarisation's ε₁ first rises through zero at 1.35 eV, but with an ε₂ of 8.1 that is too damped to count as a plasmon. The lowest zero that is sharp, or has little loss, is the plasmon at 11.80 eV.", "Up to 8 eV, the mean ε₂ of the transitions between bands has local peaks of 18 at 0.5 eV and 17 at 2.2 eV. For light polarised across c, the ε₂ of the transitions between bands is already over 1 at 0.3 eV, the lowest energy that is looked at, so no onset is given. A clear window, in which it stays under 1 just above the plasmon, is looked for only where the plasmon lies under 5 eV.", "At 633 nm, by axis, ε is 5.4 + 13i across c and 11 + 24i along c. Depending on the polarisation, it reflects 42% across c and 52% along c, a contrast of 10 points.", "Between 0.5 and 5 eV, a small sphere of it in water absorbs with its most prominent peak at 1.25 eV, where its cross-section for each volume is 12 μm² per μm³ and ε is −3.1 + 7.8i for the polarisation that absorbs most. By 5 eV that cross-section has risen further, to 98. The sphere's plasmon needs ε₁ near −3.5 and a small ε₂.", "From 0.3 eV, the lowest energy that is looked at, to 1.13 eV the crystal is hyperbolic: ε₁ is negative for one polarisation and positive for another, and in both larger in size than ε₂. The loss matters least at 0.72 eV, where ε is −44 + 15i across c and 19 + 1.5i along c. Its upper end is set by the negative ε₁, and just beyond it ε is −7.2 + 7.3i across c."]}, "run_times": {"this_property": ["r²SCAN single point with independent-particle optics (10 atoms, 256 k-points, 128-point k-mesh for the optics, 153 bands, k·p interpolation between the k-points): 3.9 min on 4 vCPUs (AMD EPYC)."]}}